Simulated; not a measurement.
{"formula": "C8H15Cl3HgN2", "space_group": "Cc", "property": "orbital make-up of the electronic states", "method": {"name": "r²SCAN+rVV10, with Löwdin's projections of the states", "program": "our DFT code", "known_error": "In our tests on 61 crystals, our DFT code and VASP agreed within 0.05 eV on a centre and 1 point on a share nine times in ten, but another choice of orbitals often changes a share by 10 to 60% of itself, and typically moves a centre by 0.1 eV, or by 0.3 for an early metal's d and 0.7 for a metal's p."}, "notes": ["Our DFT code projects the states on free atoms' orbitals, made orthogonal by Löwdin's method, and our own script averages over energy, so counts and shares are approximate.", "A shell's centre is the mean energy of the middle 80% of its filled states, over all its element's atoms, and its marks are the means around their 10% and 90% points. Its count includes its share of the bonds, so a formally empty shell has one too.", "Energies are from the valence-band top, and states are counted down to −12 eV, or −17 for Hg 5d. A shell may have gaps between its marks, so its centre is a mean and needn't be a level. Weight in a distant band can pull a mark far out, and the centre too.", "The shares of the highest filled and the lowest empty state are means over any states that are degenerate with them. Those within 0.3 eV can differ, since a flatter band nearby can outweigh that state.", "These states are calculated without spin–orbit coupling, which would split Hg 5d.", "The remaining notes are on the crystal's structure and ground state.", "The gap in r²SCAN+rVV10 is typically 20 to 30% too narrow, by our tests."], "caution": "Some of these results are doubtful; see the notes after them.", "structure": {"cell": {"a": 17.136, "b": 10.493, "c": 7.277, "beta": 104.73}, "sites": [["N", "4a", 0, 0.1477, 0], ["N", "4a", 0.1088, 0.1974, 0.9182], ["H", "4a", 0.0281, 0.3442, 0.9625], ["H", "4a", 0.0127, 0.0553, 0.503], ["H", "4a", 0.0985, 0.3306, 0.585], ["H", "4a", 0.1546, 0.0094, 0.8989], ["H", "4a", 0.1546, 0.4136, 0.3115], ["H", "4a", 0.1709, 0.367, 0.9194], ["H", "4a", 0.1433, 0.179, 0.5883], ["H", "4a", 0.2411, 0.4255, 0.6453], ["H", "4a", 0.2286, 0.2275, 0.923], ["H", "4a", 0.185, 0.2541, 0.295], ["H", "4a", 0.256, 0.3773, 0.313], ["H", "4a", 0.2767, 0.2705, 0.6266], ["H", "4a", 0.389, 0.2625, 0.4692], ["H", "4a", 0.3902, 0.4296, 0.512], ["H", "4a", 0.4331, 0.3229, 0.7016], ["Hg", "4a", 0.3873, 0.0789, 0.0251], ["C", "4a", 0.0434, 0.2445, 0.9613], ["C", "4a", 0.0382, 0.0353, 0.9791], ["C", "4a", 0.1068, 0.0666, 0.9278], ["C", "4a", 0.1539, 0.2764, 0.6432], ["C", "4a", 0.1704, 0.2718, 0.8587], ["C", "4a", 0.2039, 0.346, 0.3621], ["C", "4a", 0.2242, 0.3328, 0.5775], ["C", "4a", 0.4231, 0.3408, 0.5498], ["Cl", "4a", 0.2858, 0.0449, 0.2888], ["Cl", "4a", 0.3932, 0.3107, 0.0518], ["Cl", "4a", 0.4896, 0.0469, 0.7706]], "relaxed_in": "r²SCAN+rVV10", "starting_structure": "a measured one from the Crystallography Open Database"}, "values": {"filled_shells": {"N 2p": {"electrons_per_atom": 3.0, "centre_eV": -5.7, "lower_mark_eV": -10.3, "upper_mark_eV": -1.3}, "H 1s": {"electrons_per_atom": 0.7, "centre_eV": -4.82, "lower_mark_eV": -9.4, "upper_mark_eV": -1.9}, "Hg 5d": {"electrons_per_atom": 10.0, "centre_eV": -5.04, "lower_mark_eV": -5.4, "upper_mark_eV": -3.0}, "C 2p": {"electrons_per_atom": 3.0, "centre_eV": -4.41, "lower_mark_eV": -8.5, "upper_mark_eV": -1.2}, "Cl 3p": {"electrons_per_atom": 5.6, "centre_eV": -1.15, "lower_mark_eV": -3.7, "upper_mark_eV": -0.4}}, "shares_within_0.3_eV_of_the_valence_band_top_percent": {"Cl 3p": 52, "C 2p": 39, "Hg 5d": 5, "N 2p": 3, "H 1s": 1, "the rest": 1}, "shares_within_0.3_eV_of_the_conduction_band_bottom_percent": {"Cl 3p": 33, "C 2p": 2, "H 1s": 2, "Hg 5d": 1, "the rest": 62}, "shares_of_the_highest_filled_state_percent": {"C 2p": 71, "Cl 3p": 22, "N 2p": 3, "Hg 5d": 2, "H 1s": 1, "the rest": 1}, "shares_of_the_lowest_empty_state_percent": {"Cl 3p": 30, "C 2p": 4, "H 1s": 3, "Hg 5d": 1, "the rest": 62}}, "ground_state": {"method": "r²SCAN+rVV10", "program": "our DFT code", "energy_above_hull_meV_per_atom": 156, "magnetic_order": "none"}, "notes_on_the_results": {"notes": ["What a shell has below the lowest energy that is counted, as in the 2s bands of N, O and F, is left out, so its count can be short. That limit may run through a band here, so the marks and centres of N 2p may depend on it.", "The rest of the states lies in shells that aren't named, such as most elements' outer s, or in no orbital, as between the atoms. At the conduction-band bottom it is so large that the named shells are a poor description. Most metals' empty p shells aren't projected on, so their neighbours' counts and shares take in part of that weight.", "The remaining notes are on the crystal's structure and ground state.", "Its volume ends 5% smaller than in the measured structure from which it began. The calculation leaves out thermal and zero-point expansion."]}, "run_times": {"this_property": ["Our DFT code, r²SCAN+rVV10 single point with density of states (58 atoms, 36 k-points, 392-point k-mesh for the density of states): 3.1 min on 16 vCPUs (AMD EPYC)."]}}